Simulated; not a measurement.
{"material": "amorphous Hf₇₀Sr₃₀ oxide", "nominal_atomic_percent": {"Hf": 25.93, "O": 62.96, "Sr": 11.11}, "how_its_cells_were_made": "The learned potential PET-MAD-S 1.6 cooled 6 melts of about 100 atoms (starting temperature 4400 to 4500 K) at 96 to 99 K/ps, with its pressure corrected to DFT's, to 45% of their starting temperature, and then to 300 K in a few ps. VASP, in r²SCAN+rVV10 without spin, then relaxed each glass's atoms and volume at 0 K. Springs kept the hot anions from pairing. So fast a quench leaves more disorder than a real glass has, and the composition may really crystallise or unmix.", "cells": 6, "density": {"method": "The volume that VASP's r²SCAN+rVV10 gave after the learned potential's quench.", "known_error": "It was 4% from the measured density (root mean square) in 45 oxide glasses and dense films.", "g_per_cm3": 7.74}, "thermal_conductivity": {"method": "Calculated by the harmonic theory of Allen and Feldman, in r²SCAN+rVV10 without spin, by our plane-wave PAW DFT code. That relaxed each cell's atoms again at its volume, to 0.003 eV/Å, and found its force constants by perturbation theory, at 500 eV and Γ. They were interpolated to 4×4×4 wavevectors, with the long-ranged forces of the Born charges. A mode's diffusivity sums its couplings to the others by the heat flux, and we gave that sum's delta function a Gaussian's standard deviation of 0.98 to 1 meV, which is four spacings of the lower half of the modes. The modes have Bose–Einstein statistics, and the structure is frozen at every temperature. Anharmonicity, the long free paths of sound waves, any electrons' heat and a film's interfaces are left out.", "known_error": "It usually reads low, and it failed its check on films. For about 55 bulk oxide glasses at room temperature, it gave a median 0.8 of the measured value, and 0.65 to 1.1 for eight in ten. About a quarter of those were measured as diffusivities, which we multiplied by our own heat capacities. For 19 oxide and nitride films the median was 0.8 too, but that range was 0.5 to 1.6, and it predicted the changes between one laboratory's films no better than assuming none. In–Zn and In–Ga–Zn oxides read 0.45 to 0.75, and no oxide of Hf or Zr could be checked. Other temperatures are nearly unchecked, and the cold values can be much lower still, as Si₃N₄'s was at 100 K.", "numerical_tests": "In tests on three to fourteen oxide cells each, other k-points, a higher cutoff or HSE06 moved the value at 300 K by under 2%. Twice the atoms moved Al₂O₃'s by 2%, and SiO₂'s by −1 ± 8%. VASP's force constants, with our own sum, agreed within 3% in two cells.", "cautions": ["Some of these results are doubtful; see the notes after them."], "at_300_k_w_per_m_k": 0.71, "its_standard_error_over_the_cells": 0.009, "by_cell_at_300_k_w_per_m_k": {"1": 0.719, "2": 0.698, "3": 0.677, "4": 0.738, "5": 0.725, "6": 0.701}, "thermal_diffusivity_at_300_k_mm2_per_s": 0.309, "by_temperature_w_per_m_k": {"100 K": 0.382, "150 K": 0.507, "200 K": 0.599, "250 K": 0.664, "300 K": 0.71, "400 K": 0.766, "500 K": 0.797, "600 K": 0.816}, "notes_on_the_results": {"cautions": ["In cell 2, some interpolated modes away from Γ are imaginary, and are left out."]}}, "minimum_thermal_conductivity": {"method": "Cahill and Pohl's formula, for comparison, with the speeds of sound from Voigt's averages of VASP's r²SCAN+rVV10 elastic constants. For those a learned potential proposed how the ions follow a strain.", "known_error": "For about 75 oxides and nitrides, the value at 300 K was a median 1.0 times the measured one, and 0.7 to 1.6 for eight in ten. Such cells' Young's moduli average about a fifth under the measured ones, so the speeds are probably a tenth low.", "longitudinal_and_transverse_speeds_km_per_s": [4.33, 2.29], "at_300_k_w_per_m_k": 0.78, "at_high_temperature_w_per_m_k": 0.85}, "thermodynamics": {"method": "Our harmonic sums over the same r²SCAN+rVV10 modes of our DFT code, at constant volume.", "known_error": "They weren't checked against measurements. They leave out anharmonicity, expansion, the glass transition and the configurational entropy.", "heat_capacity_j_per_g_k": {"100 K": 0.137, "150 K": 0.196, "200 K": 0.241, "250 K": 0.273, "300 K": 0.297, "400 K": 0.326, "500 K": 0.342, "600 K": 0.352}, "vibrational_entropy_at_300_k_j_per_k_and_mole_of_atoms": 22.6, "zero_point_energy_mev_per_atom": 61.9}, "vibrations": {"method": "Our sums over the same harmonic r²SCAN+rVV10 modes and Allen–Feldman diffusivities of our DFT code, with the cells pooled. A participation ratio is 1 where all atoms share a mode's energy equally.", "known_error": "They weren't checked against measurements. In four cells of various glasses, VASP's wavenumbers agreed within about 5 cm⁻¹ (root mean square). So small a cell describes the lowest band poorly, and overstates a localised mode's participation ratio.", "columns": ["per cent of the modes", "their mean diffusivity in mm²/s", "per cent of the conductivity at 300 K", "their mean participation ratio at Γ", "per cent of the infrared intensity at Γ, by the Born charges of every cell"], "by_wavenumber_per_cm": {"0 to 50": [2.8, 0.654, 7.4, 0.14, 0.2], "50 to 100": [10.1, 0.429, 17.6, 0.26, 1.1], "100 to 150": [11.9, 0.356, 17.0, 0.29, 2.0], "150 to 200": [10.1, 0.3, 11.8, 0.33, 3.2], "200 to 250": [8.2, 0.217, 6.7, 0.35, 5.7], "250 to 300": [6.4, 0.236, 5.4, 0.31, 10.9], "300 to 350": [6.6, 0.275, 6.1, 0.3, 16.7], "350 to 400": [7.0, 0.285, 6.3, 0.29, 14.8], "400 to 450": [6.8, 0.287, 5.8, 0.29, 11.0], "450 to 500": [6.6, 0.26, 4.7, 0.27, 10.4], "500 to 550": [6.1, 0.26, 4.0, 0.25, 8.6], "550 to 600": [5.2, 0.256, 3.0, 0.24, 5.3], "600 to 650": [3.5, 0.237, 1.7, 0.22, 4.4], "650 to 700": [2.9, 0.264, 1.4, 0.21, 2.1], "700 to 750": [2.8, 0.206, 0.9, 0.17, 1.7], "750 to 800": [2.2, 0.103, 0.3, 0.11, 1.2], "800 to 850": [1.0, 0.046, 0.1, 0.06, 0.6]}}, "dielectric_response": {"method": "Perturbation theory in r²SCAN+rVV10 by our DFT code, on a shifted 2×2×2 mesh, with the ions' part from the harmonic modes at Γ. One soft mode can dominate that part in a cell, so these are medians over every cell.", "known_error": "These weren't themselves checked against measurements. In 356 oxide cells both constants were a median 2% above those of a method in VASP, whose static constant erred by about 25% against measured oxides. That one was 1.6 to 1.8 times too high for five of nine films with much La or Zr, and only 0.4 to 0.6 of the four highest measured constants, those of Nb₂O₅, SrTa₂O₆, LaLuO₃ and a bismuth borate.", "electronic_dielectric_constant": 3.85, "static_dielectric_constant": 17.5, "mean_born_charges_e": {"Hf": 4.7, "O": -2.39, "Sr": 2.57}}, "run_times": ["r²SCAN+rVV10 relaxation, perturbation theory with a field and Allen–Feldman sums in our DFT code, 6 runs (100 to 102 atoms): 875 to 1,811 s each on 16 vCPUs (AMD EPYC, Intel Xeon)."]}